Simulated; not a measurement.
{"formula": "NbN", "space_group": "Fm-3m", "property": "the elastic constants, and the bulk, shear and Young's moduli", "method": {"name": "small strains, starting from the crystal as relaxed in vdW-DF2", "program": "VASP 6.6.1", "run_in": "vdW-DF2", "as_run": ["VASP strained the relaxed crystal, in vdW-DF2."], "in_general": "The cell is strained slightly along each independent direction, its atoms are relaxed, and the elastic constants are read from the stresses, in the ground state's own method and magnetic order. The moduli are Hill's means for a dense polycrystal at 0 K. They say how a perfect crystal gives at first, and nothing of when it yields or breaks. Our DFT code, VASP or ABINIT gives the forces and stresses, and our own scripts fit the constants to them. Outside our DFT code they also relax the atoms, and they correct VASP's stress for its cutoff."}, "notes": ["VASP strained the relaxed crystal, in vdW-DF2."], "caution": "Some of these results are doubtful; see the notes after them.", "structure": {"cell": {"a": 4.52}, "sites": [["Nb", "4a", 0, 0, 0], ["N", "4b", 0.5, 0.5, 0.5]], "relaxed_in": "vdW-DF2", "starting_structure": "a measured one from the Crystallography Open Database"}, "values": {"bulk_modulus_in_GPa": 260, "shear_modulus_in_GPa": 99, "Young's_modulus_in_GPa": 263}, "notes_on_the_results": {"notes": ["Elastic constants in GPa (atoms relaxed under strains of about 2%): C₁₁ = 540, C₁₂ = 121, C₄₄ = 56.6.", "A polycrystal, by Hill's mean: bulk modulus 260 GPa, shear modulus 98.8 GPa, Young's modulus 263 GPa, Poisson's ratio 0.33. The crystal is so anisotropic that the mean is only a rough guide, since Reuss's and Voigt's bounds put the shear modulus between 79.9 and 118 GPa."]}, "run_times": {"this_calculation": ["The learned potential PET-OMat, finite-difference Hessian to precondition DFT's relaxation, 2 runs (2 atoms): 1 s each on 4 vCPUs (AMD EPYC).", "VASP, vdW-DF2 relaxation in a fixed cell for the elastic constants, 2 runs (2 atoms, 26×26×26 k-mesh, 1 step): 88 s to 2.2 min each on 16 vCPUs (AMD EPYC).", "Together these used 59 vCPU-minutes."]}}